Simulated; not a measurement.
{"formula": "Sr2OsO6", "space_group": "P2_1/c", "property": "effective masses", "method": {"name": "r²SCAN without spin–orbit coupling or phonons, as the bare bands' conductivity masses, averaged over each edge's carriers at 300 K", "program": "The DFT code and BoltzTraP2 26.3.1"}, "notes": ["A carrier's mass is the harmonic mean over directions.", "The distance to the next band is the least at one k-point, among the states within 0.1 eV of the edge.", "Spin–orbit coupling on its heavy atoms can change the masses markedly.", "Values are capped at 50 mₑ. A heavier mass is only rough, and the interpolation's noise can make it far too light.", "Coordinates of k are in the reciprocal axes of the conventional cell.", "The remaining notes are on the crystal's structure and ground state.", "The gap in r²SCAN is typically 20 to 30% too narrow, by our tests."], "caution": "Some of these results are doubtful; see the notes after them.", "values": {"electron_mass_mₑ": 1.8, "electron_masses_by_direction_mₑ": {"at 12° from a": 1.2, "along b": 2.0, "at 12° from the normal to the ab plane": 3.1}, "electron_density_of_states_mass_mₑ": 1.8, "effective_density_of_conduction_states_at_300_K_per_cm3": 6.1e+19, "conduction_bottom_at": "Γ", "distance_to_the_next_conduction_band_eV": 0.21, "hole_mass_mₑ": 13, "hole_masses_by_direction_mₑ": {"along b": 7.9, "at 4° from c": 11, "at 4° from the normal to the bc plane": "over 50"}, "hole_density_of_states_mass_mₑ": 20, "effective_density_of_valence_states_at_300_K_per_cm3": 2.2e+21, "valence_top_at": "near k = (0.06, 0.35, 0)", "distance_to_the_next_valence_band_eV": 0.0}, "structure": {"cell": {"a": 5.603, "b": 6.391, "c": 9.037, "beta": 122.03}, "sites": [["Sr", "4e", 0.2863, 0.0878, 0.7458], ["Os", "2a", 0, 0, 0], ["O", "4e", 0.1047, 0.0484, 0.2268], ["O", "4e", 0.1938, 0.7485, 0.0656], ["O", "4e", 0.3212, 0.1398, 0.0419]], "relaxed_in": "r²SCAN", "starting_structure": "a calculated one from the Alexandria database"}, "ground_state": {"method": "r²SCAN", "program": "dft", "energy_above_hull_meV_per_atom": 15, "magnetic_order": "none"}, "notes_on_the_results": {"notes": ["Holes, whose edge lies at a point near k = (0.06, 0.35, 0): 7.94 mₑ along b, 11.3 at 4° from c and 67 at 4° from the normal to the bc plane, with a harmonic mean of 13.1. Their density-of-states mass, with all bands and valleys, is 19.6 mₑ. At the edge's own wavevector, the next band lies 0.10 eV lower. Among the states within 0.1 eV of the edge, that vertical distance falls to zero.", "The remaining notes are on the crystal's structure and ground state.", "The crystal lies 15 meV per atom above another structure of this formula, one built by analogy with a form of SrCaOsO₆, in space group P-3."], "on_the_method": {"known_error": "We have no test on bands as narrow as its holes', whose masses depend strongly on the functional, and whose real carriers often hop as small polarons."}}, "run_times": {"this_property": ["r²SCAN single point with band energies, 5 runs (18 atoms, 36 k-points): from 12 s (bands at 66 k-points) to 45 s (bands at 320 k-points) on 16 vCPUs (Intel Xeon), summing to 2.1 min.", "r²SCAN single point with band energies (18 atoms, 36 k-points, bands at 1 k-point): 10 s on 4 vCPUs (Intel Xeon).", "BoltzTraP2, band interpolation and Boltzmann transport (18 atoms, 10 bands, 578 irreducible k-points): 6 s on 4 vCPUs (AMD EPYC).", "Together these used 35 vCPU-minutes."]}}